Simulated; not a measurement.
{"formula": "ZrMn4Si2", "space_group": "P4_2/mnm", "property": "magnetic ground state among collinear orders", "method": {"name": "r²SCAN", "program": "dft", "known_error": "On metals of V to Ni other than oxides and halides in our tests, it told rightly whether a magnet has a net moment or is an antiferromagnet in 82 of 96, made strong magnets' net moments 14% too large on average, and gave moments to 13 of 22 that have no magnetic order. Its competing phases and elements may have used any of our builds. Put on one zero, their energies agreed within 0.13 meV per atom in nine of ten, but about one magnetic run in fifty ended in another state."}, "notes": ["The moments are spins alone, and a site's is that within a sphere whose radius is about 0.4 of its atom's shortest bond.", "Plain r²SCAN's moments in the antiferromagnetic metals that we tested were about right where the measured ones are large, but 1 to 2 μB too high where those are about 2 μB or less. Plain r²SCAN also gives moments, small or large, to many metals that have no magnetic order."], "caution": "Some of these results are doubtful; see the notes after them.", "structure": {"cell": {"a": 7.174, "c": 3.857}, "sites": [["Zr", "2a", 0, 0, 0], ["Mn", "8i", 0.1515, 0.5954, 0], ["Si", "4f", 0.2909, 0.2909, 0]], "relaxed_in": "r²SCAN", "starting_structure": "a calculated one, made by putting other elements into a structure from the Materials Project or the Crystallography Open Database and relaxing it with the learned potential PET-OMat"}, "values": {"magnetic_order": "antiferromagnetic", "kind_of_order_is_decided_in_this_method": true, "net_moment_μB_per_formula_unit": 0.0, "site_moments_μB": {"Zr": [0.15, -0.15], "Mn": [2.83, -2.83]}, "list_of_orders": [{"order": "the ground state's order (spins opposed in none of the Mn–Mn pairs at 2.57 Å and all at 2.65 Å)", "energy_meV_per_magnetic_atom": -244}, {"order": "spins opposed in half of the Mn–Mn pairs at 2.57 Å and half at 2.65 Å", "energy_meV_per_magnetic_atom": -192}, {"order": "spins opposed in 1/4 of the Mn–Mn pairs at 2.57 Å and all at 2.65 Å", "energy_meV_per_magnetic_atom": -180}, {"order": "spins opposed in half of the Mn–Mn pairs at 2.57 Å and none at 2.65 Å", "energy_meV_per_magnetic_atom": -130}, {"order": "spins opposed in all of the Mn–Mn pairs at 2.57 Å and half at 2.65 Å", "energy_meV_per_magnetic_atom": -82}, {"order": "parallel spins", "energy_meV_per_magnetic_atom": 0}]}, "ground_state": {"method": "r²SCAN", "program": "dft", "energy_above_hull_meV_per_atom": 39}, "notes_on_the_results": {"notes": ["By their coarse meshes of k-points, the list's energies can be several meV off.", "Spins are parallel out to 2.57 Å, and opposed in all of the Mn–Mn pairs at 2.65 Å. The spins form alternating (001) layers, 1.9 Å apart.", "This is the lowest state found from 51 collinear starts. The list's distances and energies, per Mn, are from rougher runs with fewer k-points, on one structure close to the final one. With the two compared states relaxed and with the full k-points, this state lies 202 meV per Mn below parallel spins. The list leaves out further states, from −124 up."]}}